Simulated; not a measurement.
{"formula": "NdCuS2", "space_group": "P2_1/c", "property": "band gap", "method": {"name": "HSE06, without phonons or spin–orbit coupling", "program": "our DFT code", "known_error": "In our tests on 80 compounds of Cu or Ag, HSE06 missed the measured gap by 0.35 eV on average, and was usually too narrow."}, "notes": ["Real 4f levels can lie within the gap, and absorb light below it.", "The remaining notes are on the crystal's structure and ground state.", "Nd is calculated as trivalent, with its 4f electrons held in the core, so their moment and levels are left out. Its PAW file is pslibrary's, regenerated with an added f projector that was set by agreement with VASP."], "caution": "The crystal's structure or ground state is in some doubt; see the notes after the results.", "values": {"band_gap_eV": 2.06, "gap_type": "direct", "valence_top_at": "Γ", "conduction_bottom_at": "Γ", "least_direct_gap_eV": 2.06}, "structure": {"cell": {"a": 6.522, "b": 7.19, "c": 6.863, "beta": 97.74}, "sites": [["Nd", "4e", 0.191, 0.0514, 0.3013], ["Cu", "4e", 0.4232, 0.6594, 0.4465], ["S", "4e", 0.0861, 0.7256, 0.4983], ["S", "4e", 0.4128, 0.1154, 0.7239]], "relaxed_in": "r²SCAN", "starting_structure": "a measured one from the Crystallography Open Database"}, "ground_state": {"method": "r²SCAN", "program": "our DFT code", "energy_above_hull_meV_per_atom": 0, "band_gap_eV": 1.38, "magnetic_order_without_4f_moments": "none"}, "notes_on_the_results": {"notes": ["The remaining notes are on the crystal's structure and ground state.", "Learned potentials relaxed some other structures of this formula and put them higher, and DFT didn't calculate them, so one may still be lower."]}, "run_times": {"this_property": ["Our DFT code, HSE06 single point with band energies (16 atoms, 54 k-points, bands at 4 k-points): 3.9 min on 16 vCPUs (AMD EPYC)."]}}